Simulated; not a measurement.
{"formula": "NdS", "space_group": "Fm-3m", "property": "optical response and colour of a metal", "method": {"name": "r²SCAN", "program": "our DFT code", "known_error": "In our tests on 21 metals, its reflectance near 633 nm missed the measured one by 4 percentage points in the median, but by 19 to 28 in copper, TiN and AuAl₂, and in an earlier test by 38 in VN."}, "notes": ["The spectrum is that of independent particles, without local fields or spin–orbit coupling. The free electrons' damping isn't calculated, but taken as 0.1 eV. The transitions between bands are smeared by 0.1 eV, and their lifetimes, which would smooth peaks and dips, are left out.", "A reflectance is a flat surface's at normal incidence, and the colour is that of its mirror reflection in daylight. They and ε are means over polarisations. The film is free-standing and has that mean ε, and the sunlight is AM1.5G. The sphere is far smaller than the wavelength, and a value for a range is a mean over photon energy. The dip is the lowest clear local minimum from 390 to 750 nm, and its place is only rough.", "The 4f electrons of Nd are held in the core, so every transition from or to them is missing.", "The lowest plasmon is taken as the first energy at which ε₁ rises through zero with an ε₂ under 2, or under 5 if that zero is sharp. The strongest peak of energy loss can lie far higher.", "The remaining notes are on the crystal's structure and ground state.", "Nd is calculated as trivalent, with its 4f electrons held in the core, so their moment and levels are left out. Its PAW file is pslibrary's, regenerated with an added f projector that was set by agreement with VASP."], "structure": {"cell": {"a": 5.754}, "sites": [["Nd", "4a", 0, 0, 0], ["S", "4b", 0.5, 0.5, 0.5]], "relaxed_in": "r²SCAN", "starting_structure": "a measured one from the Crystallography Open Database"}, "values": {"unscreened_plasma_energy_of_free_electrons_eV": 6.69, "lowest_plasmon_eV": 2.86, "interband_onset_eV": null, "width_of_clear_window_above_plasmon_eV": 1.14, "reflectance_percent": {"450 nm": 35, "550 nm": 79, "633 nm": 88, "650 nm": 89}, "permittivity_at_633_nm": {"ε1": -6.7, "ε2": 1.3}, "dip_in_reflectance": {"wavelength_nm": 400, "reflectance_percent": 4}, "interband_ε2": {"0.5 eV": 3.8, "0.75 eV": 1.5, "1 eV": 0.96, "1.25 eV": 0.89, "1.5 eV": 0.79, "2 eV": 0.74, "3 eV": 0.69, "5 eV": 4.3}, "plasmonic_quality_−ε1/ε2_at_633_nm": 5.1, "colour_CIELAB": {"L*": 91, "a*": -7, "b*": 40, "C*": 40}, "sunlight_absorbed_by_an_opaque_piece_percent": 21, "daylight_through_a_10_nm_film_percent": 82, "absorption_of_a_small_sphere_in_water_um2_per_um3": {"400 to 700 nm": 64, "700 to 1350 nm": 2.1}, "mean_interband_ε2_from_800_to_2500_nm": 1.3}, "ground_state": {"method": "r²SCAN", "program": "our DFT code", "energy_above_hull_meV_per_atom": 0, "magnetic_order_without_4f_moments": "none"}, "notes_on_the_results": {"notes": ["With the transitions between bands, the lowest plasmon lies at 2.86 eV, where the mean ε₁ rises through zero and ε₂, with the free electrons' part, is 0.85.", "Up to 8 eV, the mean ε₂ of the transitions between bands has a local peak of 7.6 at 6.3 eV. It is already over 1 at 0.3 eV, the lowest energy that is looked at, so no onset is given. But it falls under 1 higher up. Counting only energies below 5 eV, it stays there longest from 0.98 eV, and that stretch ends at 4.01 eV. It stays under 1 from the plasmon up to 4.01 eV, which is a clear window of 1.14 eV.", "Between 0.5 and 5 eV, a small sphere of it in water absorbs with its most prominent peak at 2.28 eV, where its cross-section for each volume is 218 μm² per μm³ and ε is −3.5 + 1.1i. The sphere's plasmon needs ε₁ near −3.5 and a small ε₂."]}, "run_times": {"this_property": ["Our DFT code, r²SCAN single point with independent-particle optics (2 atoms, 11×11×11 k-mesh, 20 empty bands): 13 s on 4 vCPUs (AMD EPYC)."]}}